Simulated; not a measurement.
{"formula": "Mg2Ru2Si", "space_group": "P4/mbm", "property": "magnetic moments under pressure", "method": {"name": "r²SCAN, from cells of slightly less and more volume with the shape and atoms relaxed, at 0 K", "program": "dft", "known_error": "In our tests of r²SCAN on three strongly magnetic metals, the net moment's fall with pressure was within 12% of the measured one in two of them, but three times too small in YFe₂, and in 29 crystals whose d ln m/d ln V was 1 or more, another meta-GGA found no magnetic order in half, and typically differed by a factor of two in the rest."}, "caution": "Some of these results are doubtful; see the notes after them.", "values": {"log_moment_slope_with_log_volume": 3.79, "hydrostatic_bulk_modulus_GPa": 125}, "structure": {"cell": {"a": 6.111, "c": 4.29}, "sites": [["Mg", "4g", 0.1663, 0.6663, 0], ["Ru", "4h", 0.3557, 0.8557, 0.5], ["Si", "2b", 0, 0, 0.5]], "relaxed_in": "r²SCAN", "starting_structure": "a calculated one from the Open Quantum Materials Database"}, "ground_state": {"method": "r²SCAN", "program": "dft", "energy_above_hull_meV_per_atom": 20, "magnetic_order": "antiferromagnetic", "kind_of_order_is_decided_in_this_method": false}, "notes_on_the_results": {"notes": ["With 2% less and more volume (steps of 0.02 in ln V), and the shape and atoms relaxed, in the same magnetic order, the pressure changes by +2.61 and −2.40 GPa, which is a bulk modulus of 125 GPa. Each 1% of volume changes a by 0.22% and c by 0.57%.", "The integral of the spin density's size, which is 0.13 μB per atom, changes by −7.31% when squeezed and by +7.83% when stretched, so d ln m/d ln V is 3.79.", "Its elastic constants didn't settle whether the structure is mechanically stable, and these results are for it with its symmetry kept.", "The remaining notes are on the crystal's structure and ground state.", "The magnetic order is undecided, since the lowest states are too close to rank with confidence. DFT often gives a metal weak moments that the real one lacks, so this one's may not be real."]}, "run_times": {"this_property": ["r²SCAN relaxation in a fixed cell, 5 runs (20 atoms, 256 k-points, spin-polarised): from 26 s (2 steps) to 38 s (3 steps) on 16 vCPUs (AMD EPYC), summing to 2.5 min."]}}